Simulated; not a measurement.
{"formula": "Ba2NbF8", "space_group": "Cm", "property": "band gap", "method": {"name": "HSE06, without phonons or spin–orbit coupling", "program": "dft", "known_error": "In our one test on a magnet of a 4d or 5d metal HSE06's gap was about 2 eV wider than the measured one, and in 44 magnetic insulators of 3d metals it missed by 0.7 eV on average."}, "notes": ["Whether the gap is direct is judged in the zone of the magnetic cell, which is twice as large as the crystal's primitive cell and folds its bands.", "An atomic sphere holds only a third to three quarters of a 4d or 5d ion's spin.", "The remaining notes are on the crystal's structure and ground state.", "r²SCAN can choose the wrong magnetic order, or give one to a crystal that really has none."], "values": {"band_gap_eV": 2.3, "gap_type": "indirect, but nearly direct", "least_direct_gap_eV": 2.33, "sizes_of_the_largest_moments_within_atomic_spheres_μB": {"Nb": 0.5}}, "structure": {"cell": {"a": 6.383, "b": 15.498, "c": 4.175, "beta": 124.74}, "sites": [["Ba", "4b", 0, 0.165, 0], ["Nb", "2a", 0.4882, 0, 0.0514], ["F", "2a", 0.1749, 0, 0.0623], ["F", "2a", 0.6073, 0, 0.6645], ["F", "4b", 0.2689, 0.4139, 0.3122], ["F", "4b", 0.2888, 0.1034, 0.7391], ["F", "4b", 0.5002, 0.2312, 0.4941]], "relaxed_in": "r²SCAN", "starting_structure": "a calculated one from the Alexandria database"}, "ground_state": {"method": "r²SCAN", "program": "dft", "energy_above_hull_meV_per_atom": 55, "band_gap_eV": 0.75, "magnetic_order": "antiferromagnetic"}, "run_times": {"this_property": ["HSE06 single point with band energies (22 atoms, 24 k-points, bands at 5 k-points, spin-polarised): 2.0 min on 16 vCPUs (AMD EPYC)."]}}